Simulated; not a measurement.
{"formula": "Rb2NaZnCl5", "space_group": "Cmc2_1", "property": "effective masses", "method": {"name": "r²SCAN+rVV10 without spin–orbit coupling or phonons, as the bare bands' conductivity masses, averaged over each edge's carriers at 300 K", "program": "The DFT code and BoltzTraP2 26.3.1", "known_error": "We have no test on bands as narrow as its holes', whose masses depend strongly on the functional, and whose real carriers often hop as small polarons, while in our tests the electrons' masses of 12 semiconductors were 8% off HSE06's."}, "notes": ["A carrier's mass is the harmonic mean over directions.", "The distance to the next band is the least at one k-point, among the states within 0.1 eV of the edge.", "Values are capped at 50 mₑ. A heavier mass is only rough, and the interpolation's noise can make it far too light.", "The remaining notes are on the crystal's structure and ground state.", "The gap of a halide in r²SCAN+rVV10 is typically 25 to 35% too narrow, by our tests."], "values": {"electron_mass_mₑ": 0.56, "electron_masses_by_direction_mₑ": {"along a": 0.32, "along c": 0.73, "along b": 1.2}, "electron_density_of_states_mass_mₑ": 0.62, "effective_density_of_conduction_states_at_300_K_per_cm3": 1.2e+19, "conduction_bottom_at": "Γ", "distance_to_the_next_conduction_band_eV": 0.31, "hole_mass_mₑ": 3.7, "hole_masses_by_direction_mₑ": {"along a": 1.3, "along c": 20, "along b": "over 50"}, "hole_density_of_states_mass_mₑ": 5.9, "effective_density_of_valence_states_at_300_K_per_cm3": 3.6e+20, "valence_top_at": "Γ", "distance_to_the_next_valence_band_eV": 0.0}, "structure": {"cell": {"a": 4.044, "b": 18.296, "c": 13.4}, "sites": [["Rb", "4a", 0, 0.1223, 0], ["Rb", "4a", 0, 0.1398, 0.3627], ["Na", "4a", 0, 0.214, 0.6556], ["Zn", "4a", 0, 0.4422, 0.2531], ["Cl", "4a", 0, 0.0425, 0.6655], ["Cl", "4a", 0, 0.2972, 0.0253], ["Cl", "4a", 0, 0.322, 0.3002], ["Cl", "4a", 0, 0.3598, 0.6794], ["Cl", "4a", 0, 0.5017, 0.3987]], "relaxed_in": "r²SCAN+rVV10", "starting_structure": "a calculated one from the Alexandria database"}, "ground_state": {"method": "r²SCAN+rVV10", "program": "dft", "energy_above_hull_meV_per_atom": 59, "magnetic_order": "none"}, "notes_on_the_results": {"notes": ["Holes, whose edge lies at Γ: 1.32 mₑ along a, 20.5 along c and 560 along b, with a harmonic mean of 3.72. Their density-of-states mass, with all bands and valleys, is 5.89 mₑ. At the edge's own wavevector, the next band lies 0.05 eV lower. Among the states within 0.1 eV of the edge, that vertical distance falls to zero."]}, "run_times": {"this_property": ["r²SCAN+rVV10 single point with band energies, 6 runs (18 atoms, 20 k-points): from 14 s (bands at 28 k-points) to 2.1 min (bands at 320 k-points) on 16 vCPUs (Intel Xeon), summing to 5.2 min.", "BoltzTraP2, band interpolation and Boltzmann transport (18 atoms, 10 bands, 299 irreducible k-points): 10 s on 4 vCPUs (AMD EPYC).", "Together these used 84 vCPU-minutes."]}}